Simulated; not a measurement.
{"formula": "Sr4Te3S", "space_group": "P2/c", "property": "band gap under pressure", "method": {"name": "r²SCAN+rVV10, from cells of slightly less and more volume with the shape and atoms relaxed, at 0 K", "program": "dft", "known_error": "In our tests of r²SCAN on nine mostly stiff crystals without moments, the gap's dE/d ln V was on average 1.0 eV from the measured one and its dE/dP 7 meV per GPa, though a soft crystal's error per GPa can be many times that."}, "notes": ["The slopes leave out spin–orbit coupling, which can change them.", "The remaining notes are on the crystal's structure and ground state.", "The gap in r²SCAN+rVV10 is typically 20 to 30% too narrow, by our tests.", "With spin–orbit coupling a gap in r²SCAN+rVV10 is usually too narrow, so it needn't be nearer the real one than the gap without."], "values": {"gap_slope_with_pressure_meV_per_GPa": -64.8, "gap_slope_with_log_volume_eV": 2.58, "least_direct_gap_slope_with_log_volume_eV": 2.58, "hydrostatic_bulk_modulus_GPa": 39.8}, "structure": {"cell": {"a": 7.985, "b": 9.22, "c": 7.958, "beta": 109.52}, "sites": [["Sr", "4g", 0.2563, 0.1359, 0.0113], ["Sr", "4g", 0.2687, 0.3846, 0.4962], ["Te", "2e", 0, 0.1262, 0.25], ["Te", "2e", 0, 0.6234, 0.25], ["Te", "2f", 0.5, 0.8734, 0.25], ["S", "2f", 0.5, 0.3792, 0.25]], "relaxed_in": "r²SCAN+rVV10", "starting_structure": "a calculated one from the Alexandria database"}, "ground_state": {"method": "r²SCAN+rVV10", "program": "dft", "energy_above_hull_meV_per_atom": 38, "band_gap_eV": 2.07, "band_gap_with_spin_orbit_eV": 1.84, "magnetic_order": "none"}, "notes_on_the_results": {"notes": ["With 2% less and more volume (steps of 0.02 in ln V), and the shape and atoms relaxed, the pressure changes by +0.83 and −0.76 GPa, which is a bulk modulus of 39.8 GPa. Each 1% of volume changes a by 0.33%, b by 0.34% and c by 0.33%, and the angles too.", "The r²SCAN+rVV10 gap changes by −53 meV when squeezed and by +50 meV when stretched, so dE/d ln V is 2.58 eV and dE/dP is −64.8 meV per GPa.", "The gap stays direct, so the least direct gap has nearly the same slope."]}, "run_times": {"this_property": ["r²SCAN+rVV10 relaxation in a fixed cell, 7 runs (16 atoms, 72 k-points): from 11 s to 23 s (both of those: 3 steps) on 16 vCPUs, summing to 1.9 min.", "r²SCAN+rVV10 single point with band energies, 3 runs (16 atoms, 16 k-points, bands at 32 k-points): 5 to 13 s each on 16 vCPUs, summing to 24 s.", "Together these used 38 vCPU-minutes."]}}